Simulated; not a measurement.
{"material": "TaIr₃ on ZnSe(001)", "family": "metallic compounds on III–V and II–VI semiconductors", "design": {"semiconductor": "ZnSe", "face": "(001)", "contact": "TaIr3"}, "name": "TaIr₃ on ZnSe(001)", "semiconductor": "ZnSe", "semiconductor_face": "(001)", "contact": "TaIr3", "contact_structure": "relaxed from COD 1538001", "contact_space_group": "Pm-3m", "spin": "none, so any magnetic order is left out", "terminating_element": null, "segregated_element": null, "method": "Periodic cells of alternating semiconductor and contact, each with two interfaces and its own orientation of the contact, which takes the strain. The learned potential PET-MAD chose each cell's endings and arrangement. Our DFT code then relaxed all but the semiconductor's middle in r²SCAN (PAW, 480 eV). A barrier joins r²SCAN's Fermi level to the bulk's HSE06 band edges through the electrostatic potential in that middle, with spin–orbit coupling in the valence edge. It and the interface energy are means of the cell's two interfaces. The interface energy is against the bulk semiconductor and the strained contact, whose strain energy is the learned potential's, at the chemical potentials given, which are in the middle of any range that is left free, and against the pure element for any added atoms. That with no reservoir has each cell at the potentials that favour it least, of those that the two crystals allow. A relaxation has settled once its forces are under 0.12 eV/Å and the next step promises under 0.03 eV, or once they are under 0.35 eV/Å and two steps have gained under 0.03 eV.", "check_against_measurements": {"summary": "This method failed its comparison with measurements on such contacts. Against 47 published barriers of cleanly laid contacts on III–V crystals, nearly all pure metals and two on an antimony-covered face, it was 0.30 eV off (root mean square), and 0.19 eV too low on average. The difference between two contacts on one crystal was 0.22 eV off, which is worse than the 0.17 eV of predicting none, though the difference between two semiconductors under one metal did beat that. These compounds, the ordered alloys and interface energies are unchecked. So these values are this method's, and aren't known to be a real contact's.", "properties": {}}, "notes": ["every interface is clean and at 0 K; the search lets the outer 3 to 4 Å of each crystal mix, which for a reactive metal can take up most or all of the contact, as that may be only 11 Å thick", "the search is short and can miss the lowest arrangement, and the barriers have no image lowering or band bending", "the k-mesh is shifted to leave out the zone's centre, so states at a band's very edge aren't sampled; a negative barrier means that the Fermi level lies in the band, and its size is rough", "VASP supplied the band edges' small steps from the k-mesh to the true extrema, and the spin–orbit shift", "the comparison with measurements above has no II–VI crystal; in a separate one, electron barriers on ZnS, ZnTe and CdTe were nearly 0.4 eV too low"], "caution": "Some of these results are doubtful; see the notes after them.", "electron_barrier_eV": 1.86, "hole_barrier_eV": 0.43, "hse06_band_gap_eV": 2.29, "interface_energy_J_per_m2": 1.71, "interface_energy_with_no_reservoir_J_per_m2": 2.53, "values_are": "means over the cells", "cells_without_a_result": 0, "barrier_standard_error_eV": 0.08, "barrier_standard_error_is": "from the 0.14 eV by which such a contact's cells usually scatter", "chemical_potentials_against_the_elements_eV": {"Zn": -0.85, "Se": -0.85, "Ta": -1.5, "Ir": -0.5}, "cells": [{"contact_face": "(100)", "contact_strains_percent": [2.8, 2.8], "area_angstrom2": 64.2, "formula": "Ir42Se36Ta12Zn30", "electron_barrier_eV": 1.82, "hole_barrier_eV": 0.47, "interface_energy_J_per_m2": 1.57, "rough_electron_barriers_at_the_semiconductors_upper_and_lower_faces_from_the_field_in_its_middle_eV": [1.9, 1.75], "k_mesh": [4, 4, 1], "largest_force_eV_per_angstrom": 0.062, "relaxation_settled": true, "thickest_mixed_layer_angstrom": 0.0, "contact_atoms": 54, "contact_atoms_over_3.6_angstrom_from_the_semiconductors": 30, "structure_from_the_learned_potential": {"lattice_angstrom": [[8.015, 0.0, 0.0], [0.0, 8.015, 0.0], [-0.009, 0.158, 36.762]], "species": ["Ir", "Ir", "Ir", "Ir", "Ta", "Ta", "Ta", "Ta", "Ir", "Ir", "Ir", "Ir", "Ir", "Ir", "Ir", "Se", "Se", "Se", "Se", "Zn", "Zn", "Zn", "Se", "Se", "Se", "Se", "Zn", "Zn", "Zn", "Zn", "Se", "Se", "Se", "Se", "Zn", "Zn", "Zn", "Zn", "Se", "Se", "Se", "Se", "Zn", "Zn", "Zn", "Zn", "Se", "Se", "Se", "Se", "Zn", "Zn", "Zn", "Zn", "Se", "Se", "Se", "Se", "Zn", "Zn", "Zn", "Zn", "Se", "Se", "Se", "Se", "Zn", "Zn", "Zn", "Zn", "Se", "Se", "Se", "Se", "Zn", "Zn", "Se", "Se", "Se", "Se", "Zn", "Ir", "Ir", "Ir", "Ir", "Ir", "Ir", "Ir", "Ta", "Ta", "Ta", "Ta", "Ir", "Ir", "Ir", "Ir", "Ir", "Ir", "Ir", "Ir", "Ir", "Ir", "Ir", "Ir", "Ta", "Ta", "Ta", "Ta", "Ir", "Ir", "Ir", "Ir", "Ir", "Ir", "Ir", "Ir", "Ir", "Ir", "Ir", "Ir"], "cartesian_positions_angstrom": [[4.016, 1.856, -14.486], [0.004, 1.856, -14.486], [0.036, 5.839, -14.469], [3.986, 5.84, -14.467], [2.01, 7.877, -14.475], [2.006, 3.813, -14.446], [6.015, 3.874, -14.412], [6.013, 7.831, -14.398], [3.972, 7.874, -12.648], [0.049, 7.872, -12.648], [2.012, 5.849, -12.601], [6.018, 1.852, -12.608], [2.01, 1.836, -12.608], [3.971, 3.832, -12.598], [0.05, 3.831, -12.596], [7.815, 5.906, -11.159], [4.216, 5.905, -11.162], [4.101, 1.761, -10.997], [7.928, 1.758, -10.997], [2.009, 3.678, -10.798], [1.993, 6.239, -9.64], [6.01, 5.974, -9.211], [6.012, 3.754, -8.551], [2.004, 0.278, -8.534], [2.006, 4.097, -8.468], [6.011, 0.152, -8.502], [3.986, 8.023, -7.127], [0.022, 8.023, -7.128], [7.92, 3.988, -7.074], [4.106, 3.989, -7.074], [4.004, 6.012, -5.678], [4.0, 1.997, -5.651], [0.003, 6.012, -5.679], [0.006, 1.996, -5.65], [6.011, 2.004, -4.25], [6.011, 6.011, -4.25], [2.004, 2.004, -4.25], [2.004, 6.011, -4.25], [6.011, 4.007, -2.834], [6.011, 8.014, -2.834], [2.004, 4.007, -2.834], [2.004, 8.014, -2.834], [0.0, 8.014, -1.417], [0.0, 4.007, -1.417], [4.007, 8.014, -1.417], [4.007, 4.007, -1.417], [0.0, 2.004, 0.0], [0.0, 6.011, 0.0], [4.007, 2.004, 0.0], [4.007, 6.011, 0.0], [2.004, 6.011, 1.417], [2.004, 2.004, 1.417], [6.011, 6.011, 1.417], [6.011, 2.004, 1.417], [2.004, 8.014, 2.834], [2.004, 4.007, 2.834], [6.011, 8.014, 2.834], [6.011, 4.007, 2.834], [4.007, 4.007, 4.25], [4.007, 8.014, 4.25], [0.0, 4.007, 4.25], [0.0, 0.0, 4.25], [4.005, 6.006, 5.657], [4.004, 2.008, 5.656], [-0.003, 6.016, 5.658], [-0.002, 1.997, 5.659], [6.006, 2.008, 7.104], [2.002, 6.01, 7.104], [6.008, 6.007, 7.107], [2.004, 2.005, 7.107], [5.801, 0.0, 8.53], [2.202, -0.001, 8.532], [6.21, 4.006, 8.533], [1.794, 4.008, 8.53], [4.001, 4.014, 9.162], [-0.007, 0.005, 9.168], [0.0, 2.059, 11.132], [-0.003, 5.949, 11.132], [4.004, 6.013, 11.141], [4.007, 1.992, 11.142], [0.004, -0.002, 12.707], [4.006, 4.005, 12.739], [2.004, 2.01, 12.74], [2.003, 5.996, 12.742], [6.012, 2.008, 12.742], [6.01, 5.995, 12.742], [4.009, -0.002, 12.741], [0.001, 4.004, 12.759], [6.003, 4.004, 14.577], [2.006, 4.003, 14.578], [2.055, -0.002, 14.606], [5.956, -0.004, 14.607], [4.006, 1.989, 14.618], [4.006, 6.018, 14.619], [-0.0, 6.009, 14.62], [0.002, 2.0, 14.622], [2.006, 1.992, 16.556], [2.005, 6.016, 16.55], [6.008, 1.993, 16.552], [6.008, 6.015, 16.556], [4.005, -0.0, 16.542], [4.006, 4.007, 16.548], [-0.001, -0.001, 16.538], [-0.002, 4.007, 16.542], [1.986, -0.007, 18.464], [2.006, 4.012, 18.449], [6.023, -0.0, 18.46], [6.003, 4.006, 18.454], [4.011, 1.999, 18.457], [4.001, 6.01, 18.464], [-0.009, 2.008, 18.448], [0.0, 6.001, 18.456], [2.003, 2.007, 20.339], [2.003, 6.004, 20.358], [6.01, 2.002, 20.406], [6.011, 6.01, 20.389], [4.023, 0.004, 20.352], [4.021, 4.004, 20.354], [-0.019, 0.004, 20.354], [-0.016, 4.004, 20.353]]}, "structure_relaxed_in_r2scan": {"lattice_angstrom": [[8.015, 0.0, 0.0], [0.0, 8.015, 0.0], [-0.005, 0.168, 36.733]], "species": ["Ir", "Ir", "Ir", "Ir", "Ta", "Ta", "Ta", "Ta", "Ir", "Ir", "Ir", "Ir", "Ir", "Ir", "Ir", "Se", "Se", "Se", "Se", "Zn", "Zn", "Zn", "Se", "Se", "Se", "Se", "Zn", "Zn", "Zn", "Zn", "Se", "Se", "Se", "Se", "Zn", "Zn", "Zn", "Zn", "Se", "Se", "Se", "Se", "Zn", "Zn", "Zn", "Zn", "Se", "Se", "Se", "Se", "Zn", "Zn", "Zn", "Zn", "Se", "Se", "Se", "Se", "Zn", "Zn", "Zn", "Zn", "Se", "Se", "Se", "Se", "Zn", "Zn", "Zn", "Zn", "Se", "Se", "Se", "Se", "Zn", "Zn", "Se", "Se", "Se", "Se", "Zn", "Ir", "Ir", "Ir", "Ir", "Ir", "Ir", "Ir", "Ta", "Ta", "Ta", "Ta", "Ir", "Ir", "Ir", "Ir", "Ir", "Ir", "Ir", "Ir", "Ir", "Ir", "Ir", "Ir", "Ta", "Ta", "Ta", "Ta", "Ir", "Ir", "Ir", "Ir", "Ir", "Ir", "Ir", "Ir", "Ir", "Ir", "Ir", "Ir"], "cartesian_positions_angstrom": [[4.004, 1.846, -14.502], [0.01, 1.844, -14.502], [0.017, 5.833, -14.49], [3.997, 5.829, -14.49], [2.008, 7.845, -14.452], [2.005, 3.825, -14.428], [6.015, 3.84, -14.422], [6.011, 7.837, -14.412], [3.978, 7.851, -12.674], [0.034, 7.852, -12.674], [2.007, 5.839, -12.622], [6.013, 1.837, -12.648], [2.007, 1.817, -12.651], [3.965, 3.829, -12.622], [0.044, 3.831, -12.622], [7.843, 5.901, -11.192], [4.186, 5.901, -11.194], [4.09, 1.758, -11.062], [7.934, 1.758, -11.061], [2.005, 3.672, -10.818], [2.003, 6.243, -9.591], [6.01, 5.979, -9.111], [6.011, 3.742, -8.561], [2.004, 0.289, -8.526], [2.005, 4.077, -8.482], [6.011, 0.178, -8.51], [3.989, 8.028, -7.114], [0.02, 8.028, -7.114], [7.908, 3.988, -7.064], [4.115, 3.988, -7.064], [4.006, 6.013, -5.684], [4.001, 2.001, -5.649], [0.002, 6.013, -5.684], [0.007, 2.001, -5.649], [6.011, 2.004, -4.25], [6.011, 6.011, -4.25], [2.004, 2.004, -4.25], [2.004, 6.011, -4.25], [6.011, 4.007, -2.834], [6.011, 8.014, -2.834], [2.004, 4.007, -2.834], [2.004, 8.014, -2.834], [0.0, 8.014, -1.417], [0.0, 4.007, -1.417], [4.007, 8.014, -1.417], [4.007, 4.007, -1.417], [0.0, 2.004, 0.0], [0.0, 6.011, 0.0], [4.007, 2.004, 0.0], [4.007, 6.011, 0.0], [2.004, 6.011, 1.417], [2.004, 2.004, 1.417], [6.011, 6.011, 1.417], [6.011, 2.004, 1.417], [2.004, 8.014, 2.834], [2.004, 4.007, 2.834], [6.011, 8.014, 2.834], [6.011, 4.007, 2.834], [4.007, 4.007, 4.25], [4.007, 8.014, 4.25], [0.0, 4.007, 4.25], [0.0, 0.0, 4.25], [4.004, 6.001, 5.656], [4.004, 2.013, 5.656], [-0.003, 6.019, 5.664], [-0.003, 1.995, 5.663], [6.0, 2.01, 7.091], [2.008, 6.003, 7.091], [6.0, 6.003, 7.091], [2.008, 2.01, 7.091], [5.769, -0.0, 8.535], [2.237, -0.0, 8.536], [6.229, 4.007, 8.542], [1.776, 4.007, 8.541], [4.002, 4.006, 9.024], [-0.004, -0.002, 8.864], [-0.002, 2.101, 11.222], [-0.002, 5.908, 11.221], [4.004, 6.01, 11.235], [4.003, 1.999, 11.236], [-0.002, -0.003, 12.752], [4.007, 4.004, 12.809], [1.995, 2.012, 12.802], [1.995, 5.997, 12.801], [6.015, 2.01, 12.8], [6.015, 5.996, 12.802], [4.006, -0.003, 12.805], [-0.002, 4.004, 12.815], [6.01, 4.004, 14.589], [2.001, 4.005, 14.591], [2.063, -0.005, 14.63], [5.947, -0.002, 14.631], [4.005, 1.994, 14.663], [4.005, 6.013, 14.663], [-0.002, 6.028, 14.675], [-0.005, 1.983, 14.678], [2.001, 2.0, 16.561], [2.001, 6.008, 16.56], [6.009, 2.003, 16.556], [6.009, 6.006, 16.567], [4.006, -0.002, 16.564], [4.008, 4.005, 16.577], [-0.003, -0.003, 16.561], [-0.006, 4.004, 16.58], [1.985, -0.001, 18.458], [2.008, 4.003, 18.451], [6.025, -0.013, 18.462], [6.001, 4.014, 18.459], [4.006, 2.005, 18.461], [4.006, 6.005, 18.465], [-0.005, 2.004, 18.452], [-0.004, 6.005, 18.457], [2.001, 2.003, 20.322], [2.002, 6.005, 20.334], [6.007, 2.004, 20.375], [6.007, 6.009, 20.392], [4.007, -0.005, 20.352], [4.012, 4.005, 20.348], [-0.006, -0.003, 20.347], [-0.007, 4.005, 20.349]]}}, {"contact_face": "(111)", "contact_strains_percent": [2.8, -1.1], "area_angstrom2": 80.3, "formula": "Ir54Se44Ta18Zn39", "electron_barrier_eV": 1.82, "hole_barrier_eV": 0.47, "interface_energy_J_per_m2": 1.92, "rough_electron_barriers_at_the_semiconductors_upper_and_lower_faces_from_the_field_in_its_middle_eV": [1.91, 1.72], "k_mesh": [6, 2, 1], "largest_force_eV_per_angstrom": 0.062, "relaxation_settled": true, "thickest_mixed_layer_angstrom": 0.0, "contact_atoms": 72, "contact_atoms_over_3.6_angstrom_from_the_semiconductors": 48, "structure_from_the_learned_potential": {"lattice_angstrom": [[4.007, 4.007, 0.0], [-12.022, 8.015, 0.0], [-2.054, 2.255, 37.296]], "species": ["Ta", "Ta", "Ta", "Ir", "Ir", "Ir", "Ir", "Ir", "Ir", "Ir", "Ir", "Ir", "Ir", "Ir", "Ir", "Ir", "Ta", "Ir", "Ir", "Ta", "Ir", "Ir", "Ir", "Ta", "Se", "Se", "Se", "Se", "Zn", "Zn", "Zn", "Zn", "Zn", "Se", "Se", "Se", "Se", "Se", "Zn", "Zn", "Zn", "Zn", "Zn", "Se", "Se", "Se", "Se", "Se", "Zn", "Zn", "Zn", "Zn", "Zn", "Se", "Se", "Se", "Se", "Se", "Zn", "Zn", "Zn", "Zn", "Zn", "Se", "Se", "Se", "Se", "Se", "Zn", "Zn", "Zn", "Zn", "Zn", "Se", "Se", "Se", "Se", "Se", "Zn", "Zn", "Zn", "Zn", "Zn", "Se", "Se", "Se", "Se", "Se", "Zn", "Zn", "Zn", "Zn", "Zn", "Se", "Se", "Se", "Se", "Se", "Zn", "Zn", "Zn", "Zn", "Se", "Se", "Se", "Se", "Se", "Ta", "Ta", "Ir", "Ir", "Ta", "Ir", "Ir", "Ir", "Ir", "Ir", "Ir", "Ir", "Ir", "Ir", "Ir", "Ir", "Ir", "Ir", "Ir", "Ir", "Ta", "Ir", "Ta", "Ta", "Ir", "Ir", "Ir", "Ta", "Ta", "Ta", "Ir", "Ir", "Ir", "Ir", "Ir", "Ir", "Ir", "Ir", "Ir", "Ta", "Ta", "Ta", "Ir", "Ir", "Ir", "Ir", "Ir", "Ir"], "cartesian_positions_angstrom": [[-1.919, 5.654, -15.089], [-7.253, 7.006, -15.054], [-0.571, 0.331, -15.036], [-1.214, 2.981, -15.144], [1.416, 2.322, -15.138], [-4.598, 6.323, -15.109], [-3.908, 3.645, -15.131], [-7.931, 9.672, -15.125], [0.765, 4.999, -15.121], [-9.937, 7.673, -15.122], [-2.602, 8.312, -15.093], [-5.255, 8.983, -15.077], [-3.472, 5.16, -12.974], [-1.412, 7.195, -12.964], [-6.153, 5.85, -12.924], [-0.768, 4.549, -12.939], [-9.496, 9.238, -12.978], [1.905, 3.897, -12.908], [-8.801, 6.564, -12.896], [-2.709, 2.583, -12.97], [-7.427, 11.213, -12.898], [-6.74, 8.563, -12.866], [-0.089, 1.922, -12.756], [-4.077, 7.864, -12.803], [-0.292, 6.037, -11.009], [-7.952, 9.669, -10.942], [-7.726, 5.619, -10.88], [-3.852, 6.126, -10.778], [-1.35, 1.232, -10.693], [1.2, 2.586, -10.631], [-10.008, 7.401, -10.693], [-5.969, 7.441, -10.578], [-2.023, 6.058, -9.06], [1.948, 4.009, -8.728], [-10.077, 8.336, -8.554], [-2.009, 3.793, -8.492], [-5.974, 8.344, -8.408], [-5.964, 4.243, -8.341], [-8.031, 11.908, -7.2], [-8.026, 7.995, -7.186], [-0.067, 3.971, -7.089], [-3.987, 8.03, -7.039], [-3.959, 3.985, -7.013], [0.002, 1.932, -5.711], [-8.028, 6.063, -5.649], [-8.036, 10.002, -5.684], [0.012, 5.952, -5.646], [-3.992, 6.016, -5.622], [-6.011, 10.018, -4.25], [-2.004, 6.011, -4.25], [-6.011, 6.011, -4.25], [2.004, 2.004, -4.25], [-2.004, 2.004, -4.25], [-10.018, 8.014, -2.834], [-2.004, 8.014, -2.834], [-6.011, 8.014, -2.834], [2.004, 4.007, -2.834], [-2.004, 4.007, -2.834], [-4.007, 8.014, -1.417], [0.0, 4.007, -1.417], [-4.007, 4.007, -1.417], [-8.014, 8.014, -1.417], [0.0, 0.0, -1.417], [-8.014, 6.011, 0.0], [0.0, 6.011, 0.0], [-4.007, 6.011, 0.0], [-8.014, 10.018, 0.0], [0.0, 2.004, 0.0], [-2.004, 6.011, 1.417], [2.004, 2.004, 1.417], [-2.004, 2.004, 1.417], [-6.011, 6.011, 1.417], [-6.011, 10.018, 1.417], [-2.004, 8.014, 2.834], [2.004, 4.007, 2.834], [-2.004, 4.007, 2.834], [-6.011, 8.014, 2.834], [-10.018, 8.014, 2.834], [0.0, 4.007, 4.25], [-8.014, 8.014, 4.25], [0.0, 0.0, 4.25], [-4.007, 4.007, 4.25], [-4.007, 8.014, 4.25], [0.011, 6.009, 5.633], [-8.001, 10.014, 5.67], [0.049, 2.005, 5.66], [-4.019, 6.024, 5.663], [-8.048, 5.999, 5.68], [-1.972, 2.002, 7.047], [-1.978, 5.906, 7.036], [-6.039, 6.121, 7.076], [-9.966, 10.044, 7.162], [-6.029, 9.983, 7.18], [-5.907, 4.0, 8.422], [-2.223, 3.984, 8.472], [2.144, 4.058, 8.506], [-10.17, 8.012, 8.522], [-6.276, 7.998, 8.593], [-4.088, 7.837, 9.314], [-0.043, 4.015, 9.26], [-9.646, 8.052, 10.784], [-5.23, 4.129, 10.791], [-3.641, 5.971, 10.992], [0.005, 5.965, 11.148], [-0.157, 2.166, 11.225], [-8.745, 10.673, 11.225], [-7.712, 5.554, 11.302], [-1.813, 5.755, 13.05], [-0.409, 0.401, 13.127], [1.581, 2.466, 13.09], [-6.455, 4.433, 13.206], [-7.121, 7.151, 13.279], [-9.782, 7.74, 13.23], [-5.152, 9.072, 13.27], [-4.493, 6.403, 13.269], [-7.774, 9.742, 13.272], [-1.107, 3.136, 13.271], [0.909, 5.108, 13.278], [-3.749, 3.729, 13.255], [2.049, 3.93, 15.379], [-1.353, 7.264, 15.378], [-6.019, 5.957, 15.426], [0.031, 1.948, 15.416], [-0.664, 4.626, 15.412], [-7.346, 11.282, 15.43], [-3.337, 5.277, 15.408], [-8.666, 6.607, 15.45], [-9.366, 9.271, 15.364], [-6.674, 8.622, 15.494], [-4.008, 7.941, 15.406], [-2.664, 2.605, 15.41], [-7.55, 5.484, 17.697], [-2.196, 4.16, 17.666], [-8.884, 10.825, 17.68], [-4.868, 4.816, 17.696], [0.474, 3.492, 17.689], [-6.219, 10.166, 17.735], [-5.547, 7.481, 17.7], [-0.2, 6.161, 17.679], [-10.892, 8.828, 17.67], [-2.869, 6.823, 17.664], [-1.534, 1.475, 17.672], [-8.228, 8.152, 17.699], [-4.42, 6.356, 19.927], [0.927, 5.036, 19.93], [-9.776, 7.708, 19.944], [-1.749, 5.699, 19.871], [-0.408, 0.354, 19.889], [-7.101, 7.036, 19.904], [-6.42, 4.353, 19.915], [-1.082, 3.032, 19.916], [-7.763, 9.708, 19.948], [-3.754, 3.69, 19.92], [1.589, 2.359, 19.927], [-5.089, 9.04, 19.936]]}, "structure_relaxed_in_r2scan": {"lattice_angstrom": [[4.007, 4.007, 0.0], [-12.022, 8.015, 0.0], [-2.038, 2.249, 37.228]], "species": ["Ta", "Ta", "Ta", "Ir", "Ir", "Ir", "Ir", "Ir", "Ir", "Ir", "Ir", "Ir", "Ir", "Ir", "Ir", "Ir", "Ta", "Ir", "Ir", "Ta", "Ir", "Ir", "Ir", "Ta", "Se", "Se", "Se", "Se", "Zn", "Zn", "Zn", "Zn", "Zn", "Se", "Se", "Se", "Se", "Se", "Zn", "Zn", "Zn", "Zn", "Zn", "Se", "Se", "Se", "Se", "Se", "Zn", "Zn", "Zn", "Zn", "Zn", "Se", "Se", "Se", "Se", "Se", "Zn", "Zn", "Zn", "Zn", "Zn", "Se", "Se", "Se", "Se", "Se", "Zn", "Zn", "Zn", "Zn", "Zn", "Se", "Se", "Se", "Se", "Se", "Zn", "Zn", "Zn", "Zn", "Zn", "Se", "Se", "Se", "Se", "Se", "Zn", "Zn", "Zn", "Zn", "Zn", "Se", "Se", "Se", "Se", "Se", "Zn", "Zn", "Zn", "Zn", "Se", "Se", "Se", "Se", "Se", "Ta", "Ta", "Ir", "Ir", "Ta", "Ir", "Ir", "Ir", "Ir", "Ir", "Ir", "Ir", "Ir", "Ir", "Ir", "Ir", "Ir", "Ir", "Ir", "Ir", "Ta", "Ir", "Ta", "Ta", "Ir", "Ir", "Ir", "Ta", "Ta", "Ta", "Ir", "Ir", "Ir", "Ir", "Ir", "Ir", "Ir", "Ir", "Ir", "Ta", "Ta", "Ta", "Ir", "Ir", "Ir", "Ir", "Ir", "Ir"], "cartesian_positions_angstrom": [[-1.92, 5.632, -15.018], [-7.252, 7.007, -15.017], [-0.569, 0.335, -14.967], [-1.223, 2.976, -15.117], [1.424, 2.312, -15.117], [-4.594, 6.34, -15.1], [-3.906, 3.645, -15.121], [-7.927, 9.67, -15.105], [0.765, 4.996, -15.104], [-9.938, 7.667, -15.104], [-2.606, 8.298, -15.072], [-5.253, 8.975, -15.087], [-3.501, 5.154, -12.956], [-1.422, 7.162, -12.931], [-6.14, 5.831, -12.912], [-0.75, 4.522, -12.902], [-9.498, 9.205, -12.964], [1.91, 3.868, -12.893], [-8.794, 6.544, -12.908], [-2.731, 2.558, -12.958], [-7.425, 11.195, -12.886], [-6.74, 8.549, -12.85], [-0.094, 1.919, -12.735], [-4.085, 7.861, -12.796], [-0.273, 6.015, -10.993], [-7.968, 9.689, -10.928], [-7.701, 5.598, -10.891], [-3.816, 6.154, -10.789], [-1.416, 1.361, -10.648], [1.238, 2.407, -10.504], [-9.974, 7.367, -10.705], [-5.978, 7.46, -10.58], [-2.003, 6.044, -9.016], [1.937, 4.029, -8.75], [-10.111, 8.342, -8.585], [-2.011, 3.776, -8.498], [-5.978, 8.34, -8.404], [-5.954, 4.249, -8.354], [-8.068, 11.93, -7.199], [-8.037, 8.023, -7.174], [-0.076, 3.975, -7.074], [-3.982, 8.039, -7.036], [-3.957, 3.991, -7.001], [0.002, 1.938, -5.717], [-8.031, 6.073, -5.662], [-8.04, 10.018, -5.696], [0.011, 5.959, -5.651], [-3.992, 6.024, -5.633], [-6.011, 10.018, -4.25], [-2.004, 6.011, -4.25], [-6.011, 6.011, -4.25], [2.004, 2.004, -4.25], [-2.004, 2.004, -4.25], [-10.018, 8.014, -2.834], [-2.004, 8.014, -2.834], [-6.011, 8.014, -2.834], [2.004, 4.007, -2.834], [-2.004, 4.007, -2.834], [-4.007, 8.014, -1.417], [0.0, 4.007, -1.417], [-4.007, 4.007, -1.417], [-8.014, 8.014, -1.417], [0.0, 0.0, -1.417], [-8.014, 6.011, 0.0], [0.0, 6.011, 0.0], [-4.007, 6.011, 0.0], [-8.014, 10.018, 0.0], [0.0, 2.004, 0.0], [-2.004, 6.011, 1.417], [2.004, 2.004, 1.417], [-2.004, 2.004, 1.417], [-6.011, 6.011, 1.417], [-6.011, 10.018, 1.417], [-2.004, 8.014, 2.834], [2.004, 4.007, 2.834], [-2.004, 4.007, 2.834], [-6.011, 8.014, 2.834], [-10.018, 8.014, 2.834], [0.0, 4.007, 4.25], [-8.014, 8.014, 4.25], [0.0, 0.0, 4.25], [-4.007, 4.007, 4.25], [-4.007, 8.014, 4.25], [0.004, 6.008, 5.638], [-7.992, 10.014, 5.681], [0.054, 2.006, 5.667], [-4.021, 6.024, 5.67], [-8.052, 6.001, 5.685], [-1.976, 2.0, 7.027], [-1.986, 5.902, 7.04], [-6.047, 6.137, 7.071], [-9.958, 10.023, 7.163], [-6.02, 9.983, 7.194], [-5.895, 4.006, 8.438], [-2.237, 3.975, 8.483], [2.16, 4.06, 8.505], [-10.214, 8.014, 8.562], [-6.283, 7.996, 8.612], [-4.086, 7.803, 9.292], [-0.04, 3.99, 9.152], [-9.554, 8.101, 10.803], [-5.284, 4.168, 10.825], [-3.59, 5.933, 10.99], [0.031, 6.004, 11.182], [-0.162, 2.155, 11.239], [-8.777, 10.681, 11.236], [-7.73, 5.548, 11.285], [-1.819, 5.75, 13.02], [-0.422, 0.388, 13.128], [1.551, 2.473, 13.09], [-6.482, 4.442, 13.209], [-7.145, 7.131, 13.249], [-9.797, 7.75, 13.252], [-5.158, 9.094, 13.265], [-4.502, 6.398, 13.249], [-7.771, 9.753, 13.259], [-1.108, 3.132, 13.263], [0.898, 5.113, 13.29], [-3.776, 3.742, 13.224], [2.035, 3.948, 15.393], [-1.358, 7.263, 15.365], [-6.012, 5.966, 15.426], [0.031, 1.945, 15.415], [-0.67, 4.632, 15.417], [-7.355, 11.306, 15.439], [-3.318, 5.29, 15.407], [-8.664, 6.618, 15.449], [-9.339, 9.29, 15.332], [-6.676, 8.618, 15.475], [-4.018, 7.946, 15.343], [-2.662, 2.62, 15.363], [-7.556, 5.484, 17.673], [-2.204, 4.15, 17.65], [-8.881, 10.818, 17.654], [-4.87, 4.819, 17.667], [0.474, 3.496, 17.671], [-6.211, 10.168, 17.706], [-5.538, 7.487, 17.676], [-0.188, 6.174, 17.645], [-10.885, 8.838, 17.658], [-2.869, 6.821, 17.641], [-1.526, 1.483, 17.646], [-8.226, 8.16, 17.669], [-4.408, 6.359, 19.892], [0.942, 5.039, 19.895], [-9.749, 7.712, 19.914], [-1.737, 5.689, 19.84], [-0.397, 0.346, 19.856], [-7.087, 7.027, 19.868], [-6.413, 4.336, 19.884], [-1.086, 3.02, 19.891], [-7.759, 9.7, 19.906], [-3.749, 3.684, 19.887], [1.602, 2.359, 19.893], [-5.079, 9.028, 19.902]]}}, {"contact_face": "(100)", "contact_strains_percent": [2.8, 2.8], "area_angstrom2": 80.3, "formula": "Ir55Se43Ta15Zn37", "electron_barrier_eV": 1.94, "hole_barrier_eV": 0.35, "interface_energy_J_per_m2": 1.64, "rough_electron_barriers_at_the_semiconductors_upper_and_lower_faces_from_the_field_in_its_middle_eV": [1.79, 2.09], "k_mesh": [4, 4, 1], "largest_force_eV_per_angstrom": 0.048, "relaxation_settled": true, "thickest_mixed_layer_angstrom": 0.0, "contact_atoms": 70, "contact_atoms_over_3.6_angstrom_from_the_semiconductors": 41, "structure_from_the_learned_potential": {"lattice_angstrom": [[4.007, 8.015, 0.0], [-8.015, 4.007, 0.0], [-0.652, -1.183, 37.049]], "species": ["Ir", "Ir", "Ir", "Ir", "Ir", "Ta", "Ta", "Ta", "Ta", "Ta", "Ir", "Ir", "Ir", "Ir", "Ir", "Ir", "Ir", "Ir", "Ir", "Ir", "Se", "Se", "Se", "Se", "Zn", "Zn", "Zn", "Se", "Se", "Se", "Se", "Se", "Zn", "Zn", "Zn", "Zn", "Zn", "Se", "Se", "Se", "Se", "Se", "Zn", "Zn", "Zn", "Zn", "Zn", "Se", "Se", "Se", "Se", "Se", "Zn", "Zn", "Zn", "Zn", "Zn", "Se", "Se", "Se", "Se", "Se", "Zn", "Zn", "Zn", "Zn", "Zn", "Se", "Se", "Se", "Se", "Se", "Zn", "Zn", "Zn", "Zn", "Zn", "Se", "Se", "Se", "Se", "Se", "Zn", "Zn", "Zn", "Zn", "Zn", "Se", "Se", "Se", "Se", "Se", "Zn", "Zn", "Zn", "Zn", "Se", "Se", "Se", "Se", "Ir", "Ir", "Ir", "Ir", "Ir", "Ir", "Ir", "Ir", "Ir", "Ir", "Ta", "Ta", "Ta", "Ta", "Ta", "Ir", "Ir", "Ir", "Ir", "Ir", "Ir", "Ir", "Ir", "Ir", "Ir", "Ir", "Ir", "Ir", "Ir", "Ir", "Ta", "Ta", "Ta", "Ta", "Ta", "Ir", "Ir", "Ir", "Ir", "Ir", "Ir", "Ir", "Ir", "Ir", "Ir", "Ir", "Ir", "Ir", "Ir", "Ir"], "cartesian_positions_angstrom": [[2.005, 8.021, -14.874], [-4.398, 3.215, -14.833], [-1.202, 5.625, -14.832], [-6.81, 6.409, -14.832], [-3.616, 8.822, -14.832], [-0.812, 8.435, -14.785], [-3.204, 11.623, -14.783], [1.597, 5.216, -14.779], [-1.607, 2.818, -14.779], [-4.012, 6.021, -14.774], [0.426, 6.864, -12.989], [-0.426, 1.173, -12.989], [-3.184, 1.592, -12.984], [3.182, 6.439, -12.984], [-2.002, 10.028, -12.956], [-0.002, 4.016, -12.954], [-5.211, 7.611, -12.955], [-5.596, 4.794, -12.955], [-2.422, 7.248, -12.954], [-2.802, 4.432, -12.953], [-1.156, 5.686, -11.44], [-6.866, 6.351, -11.437], [-4.364, 3.157, -11.401], [-3.659, 8.879, -11.401], [2.004, 8.026, -11.139], [-1.859, 5.963, -8.873], [-6.149, 6.063, -8.87], [2.004, 8.007, -8.696], [-2.008, 8.203, -8.51], [-6.006, 3.82, -8.51], [2.003, 4.285, -8.45], [-2.0, 3.732, -8.453], [0.067, 8.053, -7.219], [3.941, 7.976, -7.216], [-4.004, 8.065, -7.059], [-4.008, 3.955, -7.061], [0.001, 4.007, -7.02], [0.006, 9.972, -5.643], [-4.008, 6.009, -5.667], [-4.014, 10.062, -5.643], [-0.002, 1.949, -5.667], [0.0, 6.065, -5.668], [2.004, 6.011, -4.25], [-2.004, 2.004, -4.25], [-2.004, 6.011, -4.25], [-2.004, 10.018, -4.25], [-6.011, 6.011, -4.25], [2.004, 8.014, -2.834], [-2.004, 4.007, -2.834], [-2.004, 8.014, -2.834], [-6.011, 4.007, -2.834], [-6.011, 8.014, -2.834], [-4.007, 8.014, -1.417], [0.0, 0.0, -1.417], [0.0, 4.007, -1.417], [0.0, 8.014, -1.417], [-4.007, 4.007, -1.417], [-4.007, 10.018, 0.0], [0.0, 2.004, 0.0], [0.0, 6.011, 0.0], [0.0, 10.018, 0.0], [-4.007, 6.011, 0.0], [-2.004, 6.011, 1.417], [-2.004, 10.018, 1.417], [-6.011, 6.011, 1.417], [2.004, 6.011, 1.417], [-2.004, 2.004, 1.417], [-2.004, 8.014, 2.834], [-6.011, 4.007, 2.834], [-6.011, 8.014, 2.834], [2.004, 8.014, 2.834], [-2.004, 4.007, 2.834], [0.0, 4.007, 4.25], [0.0, 8.014, 4.25], [-4.007, 4.007, 4.25], [-4.007, 8.014, 4.25], [0.0, 0.0, 4.25], [-0.054, 6.001, 5.639], [-0.002, 10.017, 5.624], [-3.988, 6.03, 5.665], [-4.003, 9.994, 5.722], [0.026, 2.015, 5.661], [-2.015, 2.109, 7.042], [1.91, 5.971, 7.093], [-5.965, 6.082, 7.122], [-1.93, 9.945, 7.154], [-2.008, 5.983, 7.185], [1.817, 8.092, 8.349], [-5.703, 4.001, 8.43], [-2.079, 4.003, 8.546], [-1.969, 7.923, 8.579], [1.905, 4.036, 8.589], [0.057, 0.102, 8.613], [0.693, 4.031, 10.683], [-1.458, 7.187, 10.805], [-1.982, 4.354, 10.916], [-0.996, 10.155, 11.12], [-4.259, 7.615, 11.117], [1.453, 6.871, 11.138], [0.494, 1.161, 11.144], [-0.244, 5.625, 12.578], [0.134, 8.445, 12.647], [-2.64, 8.854, 12.655], [-5.861, 6.445, 12.652], [-3.038, 6.033, 12.663], [2.558, 5.216, 12.664], [-0.648, 2.834, 12.671], [-6.272, 3.632, 12.702], [-3.448, 3.249, 12.728], [2.947, 8.039, 12.721], [-1.456, 7.242, 14.496], [0.949, 4.027, 14.502], [-4.665, 4.838, 14.516], [-2.268, 1.634, 14.524], [-3.863, 10.439, 14.527], [-4.252, 7.624, 14.545], [-1.823, 4.439, 14.557], [1.325, 6.818, 14.549], [-1.059, 10.032, 14.563], [0.551, 1.232, 14.572], [2.548, 5.224, 16.47], [0.145, 8.436, 16.477], [-6.267, 3.64, 16.475], [-0.656, 2.832, 16.485], [-3.053, 6.04, 16.481], [-2.649, 8.835, 16.474], [2.944, 8.034, 16.472], [-3.459, 3.24, 16.478], [-5.861, 6.442, 16.48], [-0.249, 5.636, 16.491], [-3.86, 10.446, 18.382], [-2.258, 1.632, 18.386], [-4.662, 4.839, 18.392], [0.946, 4.032, 18.391], [-1.458, 7.24, 18.39], [-4.26, 7.638, 18.384], [1.355, 6.833, 18.384], [-1.048, 10.049, 18.382], [0.549, 1.225, 18.383], [-1.862, 4.435, 18.387], [2.552, 5.231, 20.273], [0.149, 8.449, 20.273], [-6.263, 3.626, 20.288], [-0.656, 2.832, 20.288], [-3.063, 6.046, 20.292], [-2.656, 8.846, 20.286], [2.96, 8.043, 20.274], [-3.449, 3.237, 20.292], [-5.871, 6.435, 20.292], [-0.256, 5.636, 20.277]]}, "structure_relaxed_in_r2scan": {"lattice_angstrom": [[4.007, 8.015, 0.0], [-8.015, 4.007, 0.0], [-0.668, -1.184, 36.987]], "species": ["Ir", "Ir", "Ir", "Ir", "Ir", "Ta", "Ta", "Ta", "Ta", "Ta", "Ir", "Ir", "Ir", "Ir", "Ir", "Ir", "Ir", "Ir", "Ir", "Ir", "Se", "Se", "Se", "Se", "Zn", "Zn", "Zn", "Se", "Se", "Se", "Se", "Se", "Zn", "Zn", "Zn", "Zn", "Zn", "Se", "Se", "Se", "Se", "Se", "Zn", "Zn", "Zn", "Zn", "Zn", "Se", "Se", "Se", "Se", "Se", "Zn", "Zn", "Zn", "Zn", "Zn", "Se", "Se", "Se", "Se", "Se", "Zn", "Zn", "Zn", "Zn", "Zn", "Se", "Se", "Se", "Se", "Se", "Zn", "Zn", "Zn", "Zn", "Zn", "Se", "Se", "Se", "Se", "Se", "Zn", "Zn", "Zn", "Zn", "Zn", "Se", "Se", "Se", "Se", "Se", "Zn", "Zn", "Zn", "Zn", "Se", "Se", "Se", "Se", "Ir", "Ir", "Ir", "Ir", "Ir", "Ir", "Ir", "Ir", "Ir", "Ir", "Ta", "Ta", "Ta", "Ta", "Ta", "Ir", "Ir", "Ir", "Ir", "Ir", "Ir", "Ir", "Ir", "Ir", "Ir", "Ir", "Ir", "Ir", "Ir", "Ir", "Ta", "Ta", "Ta", "Ta", "Ta", "Ir", "Ir", "Ir", "Ir", "Ir", "Ir", "Ir", "Ir", "Ir", "Ir", "Ir", "Ir", "Ir", "Ir", "Ir"], "cartesian_positions_angstrom": [[2.004, 8.022, -14.829], [-4.397, 3.214, -14.827], [-1.202, 5.623, -14.823], [-6.812, 6.412, -14.826], [-3.618, 8.821, -14.827], [-0.79, 8.424, -14.736], [-3.22, 11.628, -14.735], [1.604, 5.231, -14.731], [-1.604, 2.796, -14.73], [-4.009, 6.018, -14.746], [0.409, 6.842, -12.982], [-0.41, 1.189, -12.981], [-3.201, 1.602, -12.978], [3.199, 6.425, -12.978], [-2.005, 10.025, -12.976], [-0.0, 4.014, -12.977], [-5.209, 7.62, -12.973], [-5.606, 4.807, -12.975], [-2.409, 7.229, -12.975], [-2.806, 4.415, -12.971], [-1.156, 5.675, -11.438], [-6.86, 6.362, -11.436], [-4.359, 3.161, -11.419], [-3.654, 8.876, -11.418], [2.006, 8.019, -11.117], [-1.887, 5.95, -8.807], [-6.126, 6.074, -8.809], [2.004, 8.015, -8.715], [-2.014, 8.201, -8.52], [-6.0, 3.823, -8.522], [2.003, 4.307, -8.455], [-2.002, 3.709, -8.458], [0.051, 8.048, -7.202], [3.956, 7.983, -7.202], [-4.003, 8.07, -7.045], [-4.011, 3.952, -7.047], [0.0, 4.008, -7.014], [0.007, 9.969, -5.646], [-4.007, 6.011, -5.672], [-4.014, 10.069, -5.646], [-0.001, 1.954, -5.672], [0.001, 6.061, -5.672], [2.004, 6.011, -4.25], [-2.004, 2.004, -4.25], [-2.004, 6.011, -4.25], [-2.004, 10.018, -4.25], [-6.011, 6.011, -4.25], [2.004, 8.014, -2.834], [-2.004, 4.007, -2.834], [-2.004, 8.014, -2.834], [-6.011, 4.007, -2.834], [-6.011, 8.014, -2.834], [-4.007, 8.014, -1.417], [0.0, 0.0, -1.417], [0.0, 4.007, -1.417], [0.0, 8.014, -1.417], [-4.007, 4.007, -1.417], [-4.007, 10.018, 0.0], [0.0, 2.004, 0.0], [0.0, 6.011, 0.0], [0.0, 10.018, 0.0], [-4.007, 6.011, 0.0], [-2.004, 6.011, 1.417], [-2.004, 10.018, 1.417], [-6.011, 6.011, 1.417], [2.004, 6.011, 1.417], [-2.004, 2.004, 1.417], [-2.004, 8.014, 2.834], [-6.011, 4.007, 2.834], [-6.011, 8.014, 2.834], [2.004, 8.014, 2.834], [-2.004, 4.007, 2.834], [0.0, 4.007, 4.25], [0.0, 8.014, 4.25], [-4.007, 4.007, 4.25], [-4.007, 8.014, 4.25], [0.0, 0.0, 4.25], [-0.025, 6.001, 5.647], [0.015, 10.021, 5.642], [-3.954, 6.019, 5.675], [-3.967, 9.997, 5.716], [0.045, 2.02, 5.666], [-1.987, 2.046, 7.016], [1.963, 5.994, 7.056], [-5.944, 6.072, 7.096], [-1.919, 9.97, 7.15], [-1.969, 6.03, 7.159], [1.859, 8.078, 8.382], [-5.654, 4.013, 8.447], [-1.942, 4.009, 8.605], [-1.985, 7.934, 8.606], [2.007, 4.049, 8.561], [0.104, 0.096, 8.66], [0.155, 4.076, 10.062], [-1.506, 7.153, 10.814], [-2.183, 4.364, 10.986], [-1.012, 10.153, 11.172], [-4.332, 7.625, 11.174], [1.43, 6.811, 11.18], [0.497, 1.231, 11.192], [-0.244, 5.621, 12.614], [0.118, 8.44, 12.709], [-2.669, 8.84, 12.729], [-5.873, 6.437, 12.746], [-3.078, 6.06, 12.713], [2.55, 5.228, 12.758], [-0.66, 2.835, 12.69], [-6.285, 3.633, 12.759], [-3.5, 3.225, 12.776], [2.937, 8.041, 12.758], [-1.468, 7.218, 14.497], [0.912, 4.025, 14.504], [-4.671, 4.833, 14.517], [-2.265, 1.651, 14.509], [-3.874, 10.447, 14.54], [-4.264, 7.638, 14.593], [-1.851, 4.444, 14.558], [1.309, 6.826, 14.567], [-1.09, 10.024, 14.6], [0.521, 1.241, 14.594], [2.529, 5.229, 16.48], [0.135, 8.436, 16.481], [-6.275, 3.644, 16.483], [-0.672, 2.836, 16.482], [-3.071, 6.033, 16.487], [-2.663, 8.83, 16.482], [2.93, 8.032, 16.48], [-3.471, 3.238, 16.48], [-5.879, 6.441, 16.489], [-0.269, 5.64, 16.485], [-3.876, 10.441, 18.372], [-2.274, 1.627, 18.376], [-4.674, 4.837, 18.383], [0.934, 4.035, 18.379], [-1.467, 7.238, 18.38], [-4.277, 7.64, 18.374], [1.334, 6.836, 18.373], [-1.062, 10.044, 18.372], [0.529, 1.226, 18.371], [-1.871, 4.435, 18.371], [2.54, 5.236, 20.254], [0.134, 8.442, 20.258], [-6.28, 3.622, 20.26], [-0.67, 2.83, 20.252], [-3.071, 6.044, 20.263], [-2.674, 8.845, 20.254], [2.937, 8.043, 20.254], [-3.462, 3.233, 20.26], [-5.888, 6.435, 20.264], [-0.267, 5.63, 20.258]]}}], "notes_on_the_results": {"notes": ["in cells 1, 2 and 3 the two interfaces together are rich in the semiconductor's anions, as the search could choose among a face's endings and add atoms; a real contact with fewer to draw on could have another barrier", "at hole barriers under 0.21 eV the Fermi level is inside r²SCAN's own valence band, whose holes may hold the barrier up", "the search could add or remove atoms at the chemical potentials given, as if from a reservoir, and the interface energy includes what that gained; had the two crystals been their only source, with pure elements left over, the same cells would give 2.53 J/m², or less if those elements reacted in turn", "the calculated gap is 0.2 to 0.4 eV narrower than the measured one"]}, "run_times": ["structure search with the learned potential PET-MAD, 4 runs (120 to 155 atoms): 726 to 1,066 s each on 16 vCPUs (AMD EPYC).", "r²SCAN relaxation in our DFT code, 3 runs (120 to 155 atoms): 225 to 460 s each on 16 vCPUs (AMD EPYC, Intel Xeon).", "r²SCAN single point in our DFT code (120 atoms): 770 s on 16 vCPUs (AMD EPYC).", "r²SCAN single point in our DFT code, 2 runs (150 to 155 atoms): 199 to 200 s each on 60 vCPUs (Intel Xeon)."]}